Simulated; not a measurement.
{"formula": "Ca2ScAg3", "space_group": "P4/mmm", "property": "plasma frequency and Fermi velocity", "method": {"name": "r²SCAN", "program": "The DFT code and BoltzTraP2 26.3.1", "known_error": "In our tests on 28 metals, its plasma frequencies missed the measured ones by 13% in the median and were mostly too high, most of all in the magnets Fe and FeSn, at 1.7 and 2.6 times the measured."}, "notes": ["BoltzTraP2 interpolated the bands from 945 irreducible k-points. The sums over the Fermi surface are at 300 K, without spin–orbit coupling. The plasma frequency is Drude's, unscreened. All electrons are taken to have one mean free path λ, which isn't calculated. Correlations that make electrons heavier are left out."], "structure": {"cell": {"a": 3.566, "c": 10.929}, "sites": [["Ca", "2g", 0, 0, 0.3232], ["Sc", "1a", 0, 0, 0], ["Ag", "1d", 0.5, 0.5, 0.5], ["Ag", "2h", 0.5, 0.5, 0.138]], "relaxed_in": "r²SCAN", "starting_structure": "a calculated one from the Alexandria database"}, "values": {"plasma_frequency_eV": 4.79, "rms_fermi_velocity_1e5_m_per_s": 5.45, "resistivity_times_mean_free_path_1e-16_ohm_m2": 12.5, "lowest_plasma_frequency_eV": 3.87, "highest_plasma_frequency_eV": 5.19, "resistivity_times_mean_free_path_along_best_axis_1e-16_ohm_m2": 11.2, "resistivity_times_mean_free_path_along_worst_axis_1e-16_ohm_m2": 16.2}, "ground_state": {"method": "r²SCAN", "program": "dft", "energy_above_hull_meV_per_atom": 30, "magnetic_order": "none"}, "notes_on_the_results": {"notes": ["The plasma frequency is 5.19 eV in the ab plane and 3.87 along c, with a root mean square of 4.79. On their own k-mesh, these sums have 0.68 states per eV and atom at the Fermi level.", "The resistivity times λ is 11.2 × 10⁻¹⁶ Ω m² in the ab plane and 16.2 along c, with a harmonic mean of 12.5."]}, "run_times": {"this_property": ["r²SCAN single point with band energies, 2 runs (6 atoms, 324 k-points): 14 s (bands at 60 k-points) and 14 s (bands at 156 k-points) on 4 vCPUs (AMD EPYC).", "r²SCAN single point with band energies, 5 runs (6 atoms, 324 k-points): from 8 s (bands at 320 k-points) to 15 s (bands at 945 k-points) on 16 vCPUs (AMD EPYC), summing to 52 s.", "BoltzTraP2, band interpolation and Boltzmann transport, 4 runs (6 atoms, 6 bands): from 8 s (355 irreducible k-points) to 14 s (945 irreducible k-points) on 4 vCPUs (AMD EPYC), summing to 42 s.", "Together these used 19 vCPU-minutes."]}}